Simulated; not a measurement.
{"formula": "Ba5Bi2O9(O2)", "space_group": "C2", "property": "refractive index and optical absorption", "method": {"name": "r²SCAN by independent particles, moved to HSE06's gap, without excitons, local fields, phonons or spin–orbit coupling", "program": "dft", "known_error": "In our tests on 54 crystals with direct gaps over 1.2 eV, it missed the refractive index measured below the gap by 3% on average, while Abbe numbers were about a quarter too high, and absorption near the edge was often only half the measured."}, "notes": ["If p, d or f levels of Bi form a band edge, spin–orbit coupling mixes them, which can brighten a weak or forbidden transition, though not one that parity forbids.", "The onsets share the error of HSE06's gap. In our tests on 150 semiconductors to which it gave 1 to 4 eV, HSE06 missed the measured gap by 0.3 eV on average, and was up to about 1 eV too narrow in ionic ones.", "The remaining notes are on the crystal's structure and ground state.", "The gap in r²SCAN is typically 20 to 30% too narrow, by our tests."], "values": {"refractive_index_at_long_wavelengths": 1.98, "electronic_permittivity": 3.91, "refractive_index_at_589_nm": 2.03, "refractive_index_at_589_nm_by_polarisation": {"along b": 2.01, "at 8° from a": 2.03, "nearly perpendicular to the ab plane": 2.06}, "birefringence_at_long_wavelengths": 0.048, "birefringence_at_589_nm": 0.052, "abbe_number": null, "onset_of_direct_absorption_at_1_per_μm_eV": 3.14, "onset_above_band_gap_eV": 0.47, "onset_of_direct_absorption_at_10_per_μm_eV": 4.4, "direct_absorption_at_589_nm_per_μm": 0, "efficiency_of_an_ideal_solar_cell_0.5_μm_thick_by_direct_absorption_percent": 3.3}, "structure": {"cell": {"a": 6.207, "b": 10.704, "c": 18.753, "beta": 93.01}, "sites": [["Ba", "2a", 0, 0, 0], ["Ba", "2b", 0, 0.3179, 0.5], ["Ba", "4c", 0.002, 0.6572, 0.617], ["Ba", "4c", 0.0019, 0.6565, 0.1172], ["Ba", "4c", 0.0081, 0.3168, 0.727], ["Ba", "4c", 0.0135, 0.9897, 0.2267], ["Bi", "4c", 0.0183, 0.3265, 0.9196], ["Bi", "4c", 0.0157, 0.9897, 0.4196], ["O", "2a", 0, 0.478, 0], ["O", "2b", 0, 0.8367, 0.5], ["O", "4c", 0.039, 0.1608, 0.3733], ["O", "4c", 0.0454, 0.1582, 0.8701], ["O", "4c", 0.0886, 0.7074, 0.2512], ["O", "4c", 0.1194, 0.6368, 0.7516], ["O", "4c", 0.1925, 0.4107, 0.1524], ["O", "4c", 0.206, 0.9146, 0.652], ["O", "4c", 0.2189, 0.4135, 0.6236], ["O", "4c", 0.2127, 0.9045, 0.1204], ["O", "4c", 0.2255, 0.0591, 0.5104], ["O", "4c", 0.2237, 0.2547, 0.0118]], "relaxed_in": "r²SCAN", "starting_structure": "a guess, made by putting other elements into another crystal's structure, and relaxing or resizing it with learned potentials"}, "ground_state": {"method": "r²SCAN", "program": "dft", "energy_above_hull_meV_per_atom": 5, "magnetic_order": "none"}, "notes_on_the_results": {"notes": ["Every transition is moved up by 1.05 eV, which makes the least direct gap 2.66 eV, as in HSE06. That is also its band gap.", "The transition across r²SCAN's least direct gap, at Γ, is forbidden or nearly so: its Kane energy 2|p|²/m is under 0.01 eV. The first transition at that point whose mean Kane energy is 1 eV or more lies 1.64 eV higher.", "Direct absorption that is under 1 per μm, but can still matter in a thick piece, begins at the least direct gap of 2.66 eV.", "The polarisations' onsets lie close together: their spread, from where one reaches 1 per μm to where all do, is 0.06 eV.", "Up to 10 eV, the mean ε₂, smoothed, has peaks of 3.6 at 4.8 eV, 0.66 at 6.0 eV, 4.0 at 7.0 eV and 7.3 at 7.8 eV.", "The mean index rises by 0.0456 from 656 to 486 nm, for an Abbe number of 22.6, which doesn't count, since the crystal absorbs at or near those wavelengths.", "Sunlight (AM1.5G) offers 4.4 mA/cm² above the band gap of 2.66 eV, of which a film 500 nm thick on a mirror, with no reflection at its front, absorbs 1.6. With only the radiative loss of a perfect absorber with that gap, a film's efficiency would be 3.3%."]}, "run_times": {"this_property": ["HSE06 single point (36 atoms, 30 k-points): 55 s on 32 vCPUs (AMD EPYC).", "r²SCAN single point with independent-particle optics, 2 runs (36 atoms, 32 k-points): 39 s (1 k-point for the optics, 105 empty bands) and 17 min (174 empty bands) on 16 vCPUs (AMD EPYC).", "Together these used 5.3 vCPU-hours."]}}